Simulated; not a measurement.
{"formula": "Mg3Ag4", "space_group": "I4/mmm", "property": "plasma frequency and Fermi velocity", "method": {"name": "r²SCAN", "program": "The DFT code and BoltzTraP2 26.3.1", "known_error": "In our tests on 28 metals, its plasma frequencies missed the measured ones by 13% in the median and were mostly too high, most of all in the magnets Fe and FeSn, at 1.7 and 2.6 times the measured."}, "notes": ["BoltzTraP2 interpolated the bands from 1003 irreducible k-points. The sums over the Fermi surface are at 300 K, without spin–orbit coupling. The plasma frequency is Drude's, unscreened. All electrons are taken to have one mean free path λ, which isn't calculated. Correlations that make electrons heavier are left out."], "values": {"plasma_frequency_eV": 7.75, "rms_fermi_velocity_1e5_m_per_s": 12.0, "resistivity_times_mean_free_path_1e-16_ohm_m2": 10.1}, "structure": {"cell": {"a": 3.398, "c": 22.128}, "sites": [["Mg", "2a", 0, 0, 0], ["Mg", "4e", 0, 0, 0.2943], ["Ag", "4e", 0, 0, 0.1407], ["Ag", "4e", 0, 0, 0.4309]], "relaxed_in": "r²SCAN", "starting_structure": "a calculated one from the Alexandria database"}, "ground_state": {"method": "r²SCAN", "program": "dft", "energy_above_hull_meV_per_atom": 61, "magnetic_order": "none"}, "notes_on_the_results": {"notes": ["On their own k-mesh, these sums have 0.29 states per eV and atom at the Fermi level.", "The resistivity times λ is 9.96 × 10⁻¹⁶ Ω m² in the ab plane and 10.5 along c, with a harmonic mean of 10.1.", "The remaining notes are on the crystal's structure and ground state.", "Another structure of this formula, one from Alexandria in space group I4/mmm too but with its atoms arranged differently, lies 52 meV per atom below the crystal."]}, "run_times": {"this_property": ["r²SCAN single point with band energies, 2 runs (7 atoms, 400 k-points): 24 s (bands at 157 k-points) and 26 s (bands at 72 k-points) on 4 vCPUs (Intel Xeon).", "r²SCAN single point with band energies, 5 runs (7 atoms, 400 k-points): from 6 s (bands at 456 k-points) to 16 s (bands at 1,003 k-points) on 16 vCPUs (Intel Xeon), summing to 61 s.", "BoltzTraP2, band interpolation and Boltzmann transport, 4 runs (7 atoms): from 10 s (5 bands, 456 irreducible k-points) to 21 s (5 bands, 1,003 irreducible k-points) on 4 vCPUs (AMD EPYC), summing to 53 s.", "Together these used 23 vCPU-minutes."]}}